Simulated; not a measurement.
{"formula": "C12H16CoN2O8", "space_group": "Imm2", "property": "band gap", "method": {"name": "HSE06, without phonons or spin–orbit coupling", "program": "dft", "known_error": "In our tests on 44 magnetic insulators of 3d metals, HSE06 missed the measured gap, mostly an edge of absorption, by 0.7 eV on average, and was usually too wide."}, "notes": ["Whether the gap is direct is judged in the zone of the magnetic cell, which is twice as large as the crystal's primitive cell and folds its bands.", "Excitations within a partly filled d shell can absorb light far below this gap.", "The remaining notes are on the crystal's structure and ground state.", "r²SCAN+rVV10 can choose the wrong magnetic order, or give one to a crystal that really has none."], "caution": "The crystal's structure or ground state is in some doubt; see the notes after the results.", "values": {"band_gap_eV": 3.49, "gap_type": "indirect, but nearly direct", "least_direct_gap_eV": 3.51}, "structure": {"cell": {"a": 9.365, "b": 10.174, "c": 7.109}, "sites": [["N", "2a", 0, 0, -0.012], ["N", "2a", 0, 0, 0.381], ["H", "4c", 0.2205, 0, 0.0072], ["H", "4c", 0.2215, 0, 0.3593], ["H", "4d", 0, 0.2572, 0.3971], ["H", "4d", 0, 0.3777, 0.695], ["H", "8e", 0.1454, 0.2106, 0.7952], ["H", "8e", 0.2378, 0.1594, 0.6172], ["Co", "2a", 0, 0, 0.6846], ["C", "4c", 0.1217, 0, 0.0866], ["C", "4c", 0.1219, 0, 0.2818], ["C", "4d", 0, 0.3509, 0.0479], ["C", "4d", 0, 0.3637, 0.3955], ["C", "4d", 0, 0.4313, 0.2251], ["C", "4d", 0, 0.4318, 0.5644], ["O", "8e", 0.1192, 0.3181, 0.9801], ["O", "8e", 0.1518, 0.1443, 0.6949]], "relaxed_in": "r²SCAN+rVV10", "starting_structure": "a measured one from the Crystallography Open Database"}, "ground_state": {"method": "r²SCAN+rVV10", "program": "dft", "energy_above_hull_meV_per_atom": 151, "band_gap_eV": 1.69, "magnetic_order": "antiferromagnetic"}, "notes_on_the_results": {"notes": ["The remaining notes are on the crystal's structure and ground state.", "In its magnetic order, a distortion strains the crystal by up to 0.4% and shifts atoms by up to 0.01 Å, which is averaged out in the structure that is given."]}, "run_times": {"this_property": ["HSE06 single point with band energies (78 atoms, 12 k-points, bands at 4 k-points, spin-polarised): 2.7 min on 32 vCPUs (AMD EPYC)."]}}